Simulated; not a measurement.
{"formula": "Mg2As2O7·2H2O", "space_group": "P2_1/c", "property": "elastic stiffness", "method": {"name": "r²SCAN, from the stresses under strains of about 1% with the atoms relaxed, at 0 K", "program": "dft", "known_error": "In our tests of r²SCAN on semiconductors and insulators without moments, the bulk modulus was typically 6% from the measured one (167 crystals), and the shear modulus 4%, mostly too high (57)."}, "notes": ["The constants are the independent ones, in Voigt's notation, with x along a and y in the plane of a and b.", "The first three moduli are a polycrystal's, as Hill's means of Reuss's and Voigt's bounds, and they give the sound speeds and the Debye temperature. The hydrostatic bulk modulus is a single crystal's, in the limit of zero pressure. The minimum conductivity is Cahill's estimate of what vibrations alone would carry in the same solid fully disordered, at high temperature, and isn't the crystal's.", "An elastically stable crystal can still have unstable vibrations.", "The remaining notes are on the crystal's structure and ground state.", "The gap in r²SCAN is typically 20 to 30% too narrow, by our tests."], "values": {"bulk_modulus_GPa": 60.3, "shear_modulus_GPa": 37.6, "young_modulus_GPa": 93.4, "poisson_ratio": 0.24, "elastically_stable": true, "elastic_constants_GPa": {"C11": 162, "C12": 31.3, "C13": 37.2, "C22": 87.3, "C23": 30.4, "C33": 116, "C44": 39.7, "C55": 31.7, "C66": 33.4, "C15": -5.9, "C25": -4.3, "C35": -1.4, "C46": -5.2}, "density_g_per_cm3": 3.3, "hydrostatic_bulk_modulus_GPa": 58.1, "bulk_modulus_bounds_GPa": [58.1, 62.5], "shear_modulus_bounds_GPa": [36.5, 38.7], "universal_anisotropy_index": 0.38, "bulk_over_shear_modulus": 1.6, "young_moduli_along_x_y_z_GPa": [143, 75.9, 101], "linear_compressibilities_along_x_y_z_per_TPa": [3.39, 8.48, 5.32], "longitudinal_sound_speed_km_per_s": 5.79, "transverse_sound_speed_km_per_s": 3.38, "mean_sound_speed_km_per_s": 3.74, "debye_temperature_K": 513, "minimum_lattice_thermal_conductivity_W_per_m_K": 1.5}, "measured": ["Measured on MgHAsO4(H2O)0.5 (alloy, monoclinic): density 3.155 g/cm³ (288 K, synthetic, specific gravity)."], "structure": {"cell": {"a": 6.468, "b": 14.135, "c": 9.667, "beta": 127.91}, "sites": [["Mg", "4e", 0.1729, 0.1157, 0.4133], ["Mg", "4e", 0.3184, 0.7468, 0.8601], ["H", "4e", -0.0637, 0.4529, 0.291], ["H", "4e", 0.1332, 0.0268, 0.7517], ["H", "4e", 0.319, 0.1926, 0.8282], ["H", "4e", 0.4432, 0.6371, 0.6301], ["As", "4e", 0.1081, 0.1842, 0.0543], ["As", "4e", 0.3933, 0.5797, 0.1541], ["O", "4e", -0.0009, 0.0025, 0.2446], ["O", "4e", 0.0319, 0.2124, 0.1877], ["O", "4e", 0.1391, 0.6532, 0.6497], ["O", "4e", 0.1979, 0.6501, 0.1677], ["O", "4e", 0.2964, 0.0802, 0.1383], ["O", "4e", 0.3002, 0.032, 0.6235], ["O", "4e", 0.3097, 0.2328, 0.5734], ["O", "4e", 0.4552, 0.6266, 0.0233], ["O", "4e", 0.4806, 0.1619, 0.9233]], "relaxed_in": "r²SCAN", "starting_structure": "a measured one from the Crystallography Open Database"}, "ground_state": {"method": "r²SCAN", "program": "dft", "energy_above_hull_meV_per_atom": 0, "magnetic_order": "none"}, "run_times": {"this_property": ["r²SCAN relaxation in a fixed cell for the elastic constants, 2 runs (68 atoms, 24 k-points): 4.3 min (8 steps) and 6.3 min (7 steps) on 4 vCPUs (Intel Xeon).", "r²SCAN relaxation in a fixed cell for the elastic constants, 6 runs (68 atoms, 24 k-points): from 31 s (2 steps) to 63 s (7 steps) on 16 vCPUs, summing to 4.8 min.", "r²SCAN relaxation in a fixed cell for the elastic constants (68 atoms, 24 k-points, 6 steps): 6 s on one H100 GPU.", "Together these used 2.0 vCPU-hours and 6 s of an H100."]}}